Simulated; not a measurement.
{"formula": "CaNiGe", "space_group": "I4_1md", "property": "orbital make-up of the electronic states", "method": {"name": "r²SCAN, with Löwdin's projections of the states", "program": "our DFT code", "known_error": "In our tests on 61 crystals, our DFT code and VASP agreed within 0.05 eV on a centre and 1 point on a share nine times in ten, but another choice of orbitals often changes a share by 10 to 60% of itself, and typically moves a centre by 0.1 eV, or by 0.3 for an early metal's d and 0.7 for a metal's p."}, "notes": ["Our DFT code projects the states on free atoms' orbitals, made orthogonal by Löwdin's method, and our own script averages over energy, so counts and shares are approximate.", "A shell's centre is the mean energy of the middle 80% of its filled states, over all its element's atoms, and its marks are the means around their 10% and 90% points. Its count includes its share of the bonds, so a formally empty shell has one too.", "Energies are from the Fermi level, and states are counted down to −12 eV, or −17 for Ge 4s and Ge 4p. A shell may have gaps between its marks, so its centre is a mean and needn't be a level. Weight in a distant band can pull a mark far out, and the centre too.", "Densities of states are of both spins, and are converged to about 5%, except beside narrow peaks and in dips. Those at the Fermi level are averaged over about 0.1 eV, so beside a steep edge they take in its tail.", "The rest of the states lies in shells that aren't named, such as most elements' outer s, or in no orbital, as between the atoms. Most metals' empty p shells aren't projected on, so their neighbours' counts and shares take in part of that weight.", "The empty d shell of Ca is projected on for the shares, and not for the counts.", "The d shell of Ca is wide enough to take in part of the neighbours' states, so its weight at the Fermi level can be too high."], "caution": "The crystal's structure or ground state is in some doubt; see the notes after the results.", "values": {"filled_shells": {"Ni 3d": {"electrons_per_atom": 9.0, "centre_eV": -1.77, "lower_mark_eV": -2.9, "upper_mark_eV": -0.9}, "Ge 4s": {"electrons_per_atom": 1.6, "centre_eV": -8.67, "lower_mark_eV": -9.5, "upper_mark_eV": -5.1}, "Ge 4p": {"electrons_per_atom": 3.6, "centre_eV": -2.52, "lower_mark_eV": -4.2, "upper_mark_eV": -0.5}}, "states_at_the_fermi_level_per_eV_per_atom": 0.51, "mean_states_per_eV_per_atom_in_ranges_from_the_fermi_level": {"−1.5 to 0 eV": 0.9, "−0.3 to 0 eV": 0.48, "0 to 0.3 eV": 0.45, "0 to 1.5 eV": 0.47}, "shares_at_the_fermi_level_percent": {"Ni 3d": 40, "Ge 4p": 36, "Ca 3d": 16, "Ge 4s": 1, "the rest": 6}, "states_at_the_fermi_level_per_eV_per_atom_of_its_element": {"Ca 3d": 0.25, "Ni 3d": 0.62, "Ge 4s": 0.021, "Ge 4p": 0.55}}, "structure": {"cell": {"a": 4.217, "c": 13.262}, "sites": [["Ca", "4a", 0, 0, 0], ["Ni", "4a", 0, 0, 0.4074], ["Ge", "4a", 0, 0, 0.5813]], "relaxed_in": "r²SCAN", "starting_structure": "a calculated one from the Alexandria database"}, "ground_state": {"method": "r²SCAN", "program": "our DFT code", "energy_above_hull_meV_per_atom": 48, "magnetic_order": "none"}, "notes_on_the_results": {"notes": ["Within 1.5 eV of the Fermi level the density of states, per eV and atom and averaged over about 0.1 eV, is highest (2.99) at the lower end of that range. Within 1.5 eV of the Fermi level it is lowest (0.38) at +1.35 eV.", "The remaining notes are on the crystal's structure and ground state.", "The crystal lies 48 meV per atom above another structure of this formula, one from Alexandria in space group P2_1/c.", "Another structure of this formula, one from the Materials Project in space group P4/nmm, lies 26 meV per atom below the crystal."]}, "run_times": {"this_property": ["Our DFT code, r²SCAN single point with density of states, 2 runs (6 atoms, 9×9×9 k-mesh, 16×16×16 k-mesh for the density of states): 16 to 35 s each on 16 vCPUs.", "Of these, the runs added for the analysis of the shells (methods run: r²SCAN) used 9.3 vCPU-minutes.", "Of these, the runs added for the analysis of the Fermi level (methods run: r²SCAN) used 4.3 vCPU-minutes.", "A calculation may also rest on runs that weren't added for it."]}}